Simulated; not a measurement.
{"formula": "C16H9ClO4", "space_group": "P-1", "property": "effective masses", "method": {"name": "r²SCAN+rVV10 without spin–orbit coupling or phonons, as the bare bands' conductivity masses, averaged over each edge's carriers at 300 K", "program": "The DFT code and BoltzTraP2 26.3.1"}, "notes": ["A carrier's mass is the harmonic mean over directions.", "The distance to the next band is the least at one k-point, among the states within 0.1 eV of the edge.", "A density-of-states mass gives the effective density of states at 300 K, and can lie under the conductivity mass where a band isn't parabolic.", "Values are capped at 50 mₑ. A heavier mass is only rough, and the interpolation's noise can make it far too light.", "Coordinates of k are in the reciprocal axes of the conventional cell.", "The remaining notes are on the crystal's structure and ground state.", "In a crystal of molecules, the gap in r²SCAN+rVV10 was typically 35 to 45% narrower than by G₀W₀ in our tests."], "structure": {"cell": {"a": 6.632, "b": 6.973, "c": 13.939, "alpha": 92.87, "beta": 93.61, "gamma": 108.43}, "sites": [["C", "2i", 0.0733, 0.1365, 0.3711], ["C", "2i", 0.0837, 0.2279, 0.4659], ["C", "2i", 0.0817, 0.4078, 0.6493], ["C", "2i", 0.1062, 0.7638, 0.4982], ["C", "2i", 0.1094, 0.6772, 0.4068], ["C", "2i", 0.1161, 0.9334, 0.6819], ["C", "2i", 0.1978, 0.9691, 0.8511], ["C", "2i", 0.2025, 0.3078, 0.921], ["C", "2i", 0.2299, 0.1195, 0.9334], ["C", "2i", 0.2278, 0.4457, -0.0009], ["C", "2i", 0.2743, 0.31, 0.525], ["C", "2i", 0.2734, 0.4013, 0.6153], ["C", "2i", 0.285, 0.0719, 0.0255], ["C", "2i", 0.2799, 0.3939, 0.0901], ["C", "2i", 0.3108, 0.2089, 0.1046], ["C", "2i", 0.3134, 0.9242, 0.6454], ["H", "2i", 0.0817, 0.4817, 0.7196], ["H", "2i", 0.1624, 0.3472, 0.85], ["H", "2i", 0.2161, 0.1194, 0.3428], ["H", "2i", 0.2094, 0.592, 0.9885], ["H", "2i", 0.2601, 0.6766, 0.3813], ["H", "2i", 0.3071, 0.9266, 0.0353], ["H", "2i", 0.357, 0.1729, 0.1756], ["H", "2i", 0.4209, 0.3011, 0.4978], ["H", "2i", 0.421, 0.4675, 0.6603], ["O", "2i", 0.1332, 0.0411, 0.7687], ["O", "2i", 0.2173, 0.803, 0.8526], ["O", "2i", 0.2963, 0.8408, 0.5527], ["O", "2i", 0.4889, 0.9856, 0.6885], ["Cl", "2i", 0.3114, 0.5703, 0.1867]], "relaxed_in": "r²SCAN+rVV10", "starting_structure": "a measured one from the Crystallography Open Database"}, "values": {"electron_mass_mₑ": 8.3, "electron_masses_by_direction_mₑ": {"at 31° from the normal to the ac plane": 5.0, "at 6° from [01−1]": 8.7, "at 8° from the normal to the bc plane": 21}, "electron_density_of_states_mass_mₑ": 7.3, "effective_density_of_conduction_states_at_300_K_per_cm3": 5e+20, "conduction_bottom_at": "Γ", "distance_to_the_next_conduction_band_eV": 0.05, "hole_mass_mₑ": 10, "hole_masses_by_direction_mₑ": {"at 9° from the normal to the ac plane": 4.6, "at 11° from the normal to the bc plane": 20, "at 6° from c": "over 50"}, "hole_density_of_states_mass_mₑ": 6.5, "effective_density_of_valence_states_at_300_K_per_cm3": 4.2e+20, "valence_top_at": "zone-boundary point k = (0, 0, 0.5)", "distance_to_the_next_valence_band_eV": 0.09}, "ground_state": {"method": "r²SCAN+rVV10", "program": "dft", "energy_above_hull_meV_per_atom": 265, "magnetic_order": "none"}, "notes_on_the_results": {"notes": ["The valence band comes within 0.02 eV of its top at Γ too.", "Holes, whose edge lies at the zone-boundary point k = (0, 0, 0.5): 4.57 mₑ at 9° from the normal to the ac plane, 20.2 at 11° from the normal to the bc plane and 51 at 6° from c, with a harmonic mean of 10.4. Their band comes within 0.02 eV of that edge at Γ, where the gap counts as direct. Their density-of-states mass, with all bands and valleys, is 6.55 mₑ. At the edge's own wavevector, the next band lies 0.17 eV lower. Among the states within 0.1 eV of the edge, that vertical distance falls to about 0.09 eV.", "The remaining notes are on the crystal's structure and ground state.", "Its volume ends 7% smaller than in the measured structure from which it began. The calculation leaves out thermal and zero-point expansion."], "on_the_method": {"known_error": "We have no test on crystals of molecules or on bands as narrow as its electrons' and holes', whose masses depend strongly on the functional, and whose real carriers often hop as small polarons."}}, "run_times": {"this_property": ["r²SCAN+rVV10 single point with band energies, 6 runs (60 atoms, 18 k-points): from 12 s (bands at 1 k-point) to 92 s (bands at 320 k-points) on 16 vCPUs, summing to 4.7 min.", "BoltzTraP2, band interpolation and Boltzmann transport (60 atoms, 6 bands, 347 irreducible k-points): 5 s on 4 vCPUs (Intel Xeon).", "Together these used 75 vCPU-minutes."]}}